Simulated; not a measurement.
{"formula": "Ga2O3", "space_group": "Pna2_1", "property": "orbital make-up of the electronic states", "method": {"name": "r²SCAN, with Löwdin's projections of the states", "program": "our DFT code", "known_error": "In our tests on 61 crystals, our DFT code and VASP agreed within 0.05 eV on a centre and 1 point on a share nine times in ten, but another choice of orbitals often changes a share by 10 to 60% of itself, and typically moves a centre by 0.1 eV, or by 0.3 for an early metal's d and 0.7 for a metal's p."}, "notes": ["Our DFT code projects the states on free atoms' orbitals, made orthogonal by Löwdin's method, and our own script averages over energy, so counts and shares are approximate.", "A shell's centre is the mean energy of the middle 80% of its filled states, over all its element's atoms, and its marks are the means around their 10% and 90% points. Its count includes its share of the bonds, so a formally empty shell has one too.", "What a shell has below the lowest energy that is counted, as in the 2s bands of N, O and F, is left out, so its count can be short.", "Energies are from the valence-band top, and states are counted down to −12 eV, or −17 for Ga 4s. A shell may have gaps between its marks, so its centre is a mean and needn't be a level. Weight in a distant band can pull a mark far out, and the centre too.", "The shares of the highest filled and the lowest empty state are means over any states that are degenerate with them. Those within 0.3 eV can differ, since a flatter band nearby can outweigh that state.", "The rest of the states lies in shells that aren't named, such as most elements' outer s, or in no orbital, as between the atoms.", "The remaining notes are on the crystal's structure and ground state.", "The gap in r²SCAN is typically 20 to 30% too narrow, by our tests."], "caution": "The crystal's structure or ground state is in some doubt; see the notes after the results.", "values": {"filled_shells": {"Ga 4s": {"electrons_per_atom": 0.5, "centre_eV": -5.67, "lower_mark_eV": -7.1, "upper_mark_eV": -3.3}, "Ga 4p": {"electrons_per_atom": 0.7, "centre_eV": -3.47, "lower_mark_eV": -5.5, "upper_mark_eV": -1.6}, "O 2p": {"electrons_per_atom": 4.9, "centre_eV": -2.41, "lower_mark_eV": -5.6, "upper_mark_eV": -0.4}}, "shares_within_0.3_eV_of_the_valence_band_top_percent": {"O 2p": 97, "Ga 4p": 1, "the rest": 2}, "shares_within_0.3_eV_of_the_conduction_band_bottom_percent": {"Ga 4s": 59, "O 2p": 5, "Ga 4p": 3, "the rest": 32}, "shares_of_the_highest_filled_state_percent": {"O 2p": 98, "the rest": 2}, "shares_of_the_lowest_empty_state_percent": {"Ga 4s": 65, "O 2p": 1, "the rest": 34}}, "structure": {"cell": {"a": 5.043, "b": 8.671, "c": 9.285}, "sites": [["Ga", "4a", 0.1788, 0.0319, 0], ["Ga", "4a", 0.1785, 0.3483, 0.2023], ["Ga", "4a", 0.1875, 0.6617, 0.013], ["Ga", "4a", 0.1922, 0.3493, 0.7907], ["O", "4a", 0.021, 0.1675, 0.1422], ["O", "4a", 0.0221, 0.4881, 0.637], ["O", "4a", 0.0272, 0.8247, 0.1306], ["O", "4a", 0.1509, 0.0019, 0.4075], ["O", "4a", 0.1508, 0.6708, 0.375], ["O", "4a", 0.1536, 0.3409, 0.4018]], "relaxed_in": "r²SCAN", "starting_structure": "a calculated one from the Materials Cloud three-dimensional crystals database, as copied in the data set Massive Atomic Diversity"}, "ground_state": {"method": "r²SCAN", "program": "our DFT code", "energy_above_hull_meV_per_atom": 16, "magnetic_order": "none"}, "notes_on_the_results": {"notes": ["The remaining notes are on the crystal's structure and ground state.", "The crystal lies 16 meV per atom above another structure of this formula, a measured one (COD 2004987) in space group C2/m."]}, "run_times": {"this_property": ["Our DFT code, r²SCAN single point with density of states (40 atoms, 45 k-points, 462-point k-mesh for the density of states): 1.8 min on 16 vCPUs (AMD EPYC)."]}}